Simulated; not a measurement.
{"formula": "PrScO3", "space_group": "Pnma", "property": "relaxed structure and ground state", "method": {"name": "rev-vdW-DF2", "program": "VASP 6.6.1", "in_general": "The crystal is relaxed with density functional theory in VASP, a plane-wave PAW code, using rev-vdW-DF2, a nonlocal van der Waals functional, with spin. DFT starts from a learned potential's guess (PET-MAD or PET-OMat) where that lies near the starting structure, and from the starting structure too where the guess goes far. A few collinear magnetic orders are tried wherever a moment survives, and the relaxation keeps the starting symmetry unless such an order lowers it. All this is at 0 K, for perfectly ordered crystals, without zero-point energy, spin–orbit coupling or a Hubbard U. VASP gives the energies, forces and stresses, and our own optimiser moves the atoms and the cell, with the stress corrected for the finite cutoff.", "caveats": ["Holding 4f in the core can leave false steps in formation energy against La and Lu, which keep it in the valence. We haven't measured them in rev-vdW-DF2. A frozen 4f shell overstates the lanthanides' contraction. In our r²SCAN tests against measured cells, insulators' volumes were typically 2% too large with Pr or Nd and 1 to 2% too small with Dy to Tm, against 0.5% too large with Y, La or Lu.", "Our PAW files hold the 4f electrons of Pr in the core, as those of a trivalent ion, so its 4f moments and levels are left out unless a method treats that shell by name."]}, "notes": ["Pr is calculated as trivalent, with its 4f electrons held in the core, so their moment and levels are left out.", "Holding 4f in the core can leave false steps in formation energy against La and Lu, which keep it in the valence. We haven't measured them in rev-vdW-DF2. A frozen 4f shell overstates the lanthanides' contraction. In our r²SCAN tests against measured cells, insulators' volumes were typically 2% too large with Pr or Nd and 1 to 2% too small with Dy to Tm, against 0.5% too large with Y, La or Lu."], "values": {"volume_Å3_per_atom": 13.12, "density_g_per_cm3": 5.92, "formation_energy_eV_per_atom": -3.673, "band_gap_eV": 4.31, "least_direct_gap_eV": 4.31, "magnetic_order_without_4f_moments": "none"}, "structure": {"cell": {"a": 5.812, "b": 8.044, "c": 5.611}, "sites": [["Pr", "4c", 0.0543, 0.25, 0.4856], ["Sc", "4a", 0, 0, 0], ["O", "4c", 0.4635, 0.25, 0.6039], ["O", "8d", 0.2016, 0.5551, 0.7007]], "relaxed_in": "rev-vdW-DF2", "starting_structure": "a measured one from the Crystallography Open Database", "before_relaxation": {"space_group": "Pnma", "cell": {"a": 5.78, "b": 8.025, "c": 5.608}, "sites": [["Pr", "4c", 0.0507, 0.25, 0.4879], ["Sc", "4a", 0, 0, 0], ["O", "4c", 0.4605, 0.25, 0.6052], ["O", "8d", 0.1992, 0.5555, 0.6977]]}}, "measured": ["Measured at 298 K: a = 5.780 Å, b = 8.025 Å and c = 5.608 Å (Gesing et al., Zeitschrift für Kristallographie - New Crystal Structures 224, 365, 2009; COD 8103032). The relaxed volume is 0.8% larger. In the measured cell, the relaxed fractional coordinates put every atom within 0.03 Å of its measured place."], "notes_on_the_results": {"notes": ["Relaxed PrScO₃: space group Pnma, 20 atoms in the primitive cell, 13.12 Å³ per atom, 5.92 g/cm³", "Neighbours: Pr has 8 O at 2.36 to 2.87 Å [1 more O at 3.35 Å]. Sc has 6 O (4 at 2.10 and 2 at 2.11 Å) [ScO₆ octahedron]. O1 has 2 Sc at 2.10 Å (146° apart) and 2 Pr at 2.36 and 2.47 Å. O2 has 2 Sc at 2.10 and 2.11 Å (147° apart) and 3 Pr (1 at 2.40, 1 at 2.65 and 1 at 2.87 Å). The shortest Pr–Sc distance is 3.28 Å and Pr–Pr 3.93 Å.", "Formation energy: −3.673 eV per atom, from double hcp Pr (space group P6_3/mmc), hcp Sc (space group P6_3/mmc) and O₂ molecules.", "Magnetism: no moments survive from a start with parallel spins. Pr's 4f moment is left out, since its 4f electrons are held in the core.", "Band gap (rev-vdW-DF2): 4.31 eV, direct, at Γ."]}, "run_times": {"this_calculation": ["VASP, rev-vdW-DF2 single point, 2 runs (20 atoms): 86 s (24 k-points, spin-polarised, light settings) and 2.2 min (90 k-points) on 32 vCPUs (AMD EPYC).", "The learned potential PET-OMat, finite-difference Hessian to precondition DFT's relaxation (20 atoms): 13 s on 4 vCPUs (AMD EPYC).", "VASP, rev-vdW-DF2 relaxation (20 atoms, 24 k-points, 3 steps): 9.4 min on 32 vCPUs (AMD EPYC).", "VASP, rev-vdW-DF2 single point with band energies (20 atoms, 36 k-points, bands at 76 k-points): 3.0 min on 32 vCPUs (AMD EPYC).", "Together these used 8.6 vCPU-hours."]}}